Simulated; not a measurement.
{"formula": "RbMnF4·H2O", "space_group": "C2/c", "property": "surface energy and band edges", "of": {"face": "(1 1 -1)", "termination": "H, with Rb at 0.18 Å beneath it as cut"}, "method": {"name": "r²SCAN+U (U = 1.7 eV on Mn) on a slab, with HSE06 for the band edges that are marked so", "program": "dft", "known_error": "Magnets with a gap are untested, and on ten faces of other crystals ionisation energies were on average 0.8 eV too low in r²SCAN and 0.4 eV off in HSE06, and up to 1.7 and 1.1 too low. No slab in those tests had a U."}, "notes": ["The slab was started in the crystal's magnetic order, and no other was tried at the face.", "The moments are sizes, for each element's outermost atoms, however deep those lie. Each is within a sphere whose radius is about 0.4 of its atom's shortest bond, so a change in that bond at the face changes the value by that alone.", "In the slab's middle, the orbitals that have a U started from the crystal's own filling. Near its faces they went on from a thinner slab's, which had started from that too. The free atoms were slightly shaken. The outer ions' other fillings weren't searched, and one may lie lower.", "The slab is bare and stoichiometric. A learned potential (PET-OMat) chose its cut and starting positions, from which r²SCAN+U relaxed it, with its middle held. A reconstruction may have been missed.", "The remaining notes are on the crystal's structure and ground state.", "In our tests on five chlorides and bromides, the gap in r²SCAN with a U was up to 1.5 eV too narrow. We have tested no fluoride, whose gap may be several eV too narrow.", "r²SCAN+U can choose the wrong magnetic order, or give one to a crystal that really has none."], "caution": "Some of these results are doubtful; see the notes after them.", "values": {"surface_energy_J_per_m2": 0.25, "ionisation_energy_eV": 5.49, "electron_affinity_eV": 3.38, "ionisation_energy_hse06_eV": 6.55, "electron_affinity_hse06_eV": 2.75, "gap_at_face_eV": 2.12, "tensile_surface_stress_averaged_over_directions_N_per_m": 0.2, "outer_atoms_move_out_from_slab_middle_A": {"H": 0.1}, "moment_within_spheres_of_topmost_atoms_μB": {"Mn": 3.24}, "their_moment_within_spheres_in_the_crystal_μB": {"Mn": 3.26}}, "structure": {"cell": {"a": 13.771, "b": 6.502, "c": 10.484, "beta": 103.27}, "sites": [["Rb", "8f", 0.0787, 0.2409, 0.4355], ["Mn", "4c", 0.25, 0.25, 0], ["Mn", "4e", 0, 0.7459, 0.25], ["O", "8f", 0.2365, 0.3232, 0.198], ["H", "8f", 0.1819, 0.4174, 0.2008], ["H", "8f", 0.2039, 0.1127, 0.7486], ["F", "8f", 0.0701, 0.4578, 0.6853], ["F", "8f", 0.073, 0.0518, 0.6899], ["F", "8f", 0.1046, 0.2457, 0.9383], ["F", "8f", 0.2503, 0.0216, 0.5381]], "relaxed_in": "r²SCAN+U (U = 1.7 eV on Mn)", "starting_structure": "a calculated one from the Materials Project", "slab": {"atoms": 108, "thickness_A": 15.9, "surface_cell": {"a": 7.61, "b": 11.61, "gamma": 76.7}}}, "ground_state": {"method": "r²SCAN+U", "program": "dft", "energy_above_hull_meV_per_atom": 0, "magnetic_order": "ferrimagnetic"}, "notes_on_the_results": {"notes": ["In HSE06 the crystal and the slab may have their open shells in different states, so its band edges are less sure.", "The cut breaks 18.6 Rb–F (2.76 to 3.36 Å) bonds per nm², besides 2.3 H–F (1.72 Å) contacts, for the two new faces together.", "The remaining notes are on the crystal's structure and ground state.", "Its opposed Mn moments are equal, as in an antiferromagnet, and it counts as ferrimagnetic only because no symmetry relates their sites."]}, "run_times": {"this_property": ["The learned potential PET-OMat, first guess at the structure, which DFT may not use (36 atoms): 11 s on 4 vCPUs (AMD EPYC).", "The learned potential PET-OMat, screening and relaxations of candidate slabs, 5 runs: from 10 s (at most 96 atoms) to 17 min (at most 200 atoms, 10 faces) on 16 vCPUs (AMD EPYC), summing to 31 min.", "r²SCAN+U relaxation in a fixed cell, 13 runs (spin-polarised): from 55 s (36 atoms, 48 k-points, 6 steps) to 7.6 min (180 atoms, 6 k-points, cell with vacuum, 7 steps) on 16 vCPUs (AMD EPYC), summing to 44 min.", "r²SCAN+U single point, 18 runs (spin-polarised): from 16 s (36 atoms, 30 k-points) to 6.4 min (180 atoms, 8 k-points, cell with vacuum) on 16 vCPUs (AMD EPYC), summing to 38 min.", "r²SCAN+U single point with band energies, 6 runs (spin-polarised): from 13 s (36 atoms, 24 k-points, bands at 1 k-point) to 11 min (180 atoms, 8 k-points, bands at 17 k-points, cell with vacuum) on 16 vCPUs (AMD EPYC), summing to 46 min.", "HSE06 single point with band energies (36 atoms, 24 k-points, bands at 2 k-points, spin-polarised): 70 s on 16 vCPUs (AMD EPYC).", "HSE06 single point, 5 runs (spin-polarised, cell with vacuum): from 31 min to 53 min (both of those: 108 atoms, 2 k-points) on 32 vCPUs, summing to 3.8 h.", "Together these used 165 vCPU-hours.", "These runs were for 5 cuts of its faces together."]}}